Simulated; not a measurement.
{"formula": "VFeNi2", "space_group": "P4/mmm", "property": "relaxed structure and formation energy", "method": {"name": "r²SCAN", "program": "dft", "known_error": "On magnetic metals in our tests, it missed measured formation enthalpies by 0.08 eV per atom and volumes by 2% on average. Its competing phases and elements may have used any of our builds. Put on one zero, their energies agreed within 0.13 meV per atom in nine of ten, but about one magnetic run in fifty ended in another state."}, "notes": ["A learned potential took the relaxation's first steps, and DFT finished it. No distortion of lower symmetry was looked for, except any that an order of spins or orbitals brings, so the crystal may be unstable against one.", "The hull is built from a list of measured and predicted phases of these elements, in the same method. Most of those were relaxed by a learned potential and then loosely by DFT, which in a few left the potential's cell as it was.", "In our tests the cohesive energies of 22 transition metals missed by 0.4 eV per atom on average, and a compound carries its elements' errors in proportion.", "The states at the Fermi level are averaged over about 0.1 eV.", "The formation energy is relative to bcc V, ferromagnetic bcc Fe and ferromagnetic fcc Ni.", "Our list of phases has no other structure of this formula, so none was compared.", "r²SCAN puts the magnetic metals Cr, Fe and Co too low in energy beside many of their compounds, so one that has been made can seem unstable, most of all where that element is among its competing phases. In our tests, the formation energies of CoSb, Co₂P, Zr₂Co, HfCo₂, FeGe, FeSi and Cr₃Si lay about 0.1 to 0.2 eV per atom above measured ones, but those of Pt's alloys with Cr or Fe (CrPt₃, FePt, FePt₃ and Fe₃Pt) lay about as far below.", "r²SCAN can give a metal moments that are too large, or that the real one lacks, and can choose the wrong order."], "structure": {"cell": {"a": 3.521, "c": 3.659}, "sites": [["V", "1a", 0, 0, 0], ["Fe", "1c", 0.5, 0.5, 0], ["Ni", "2e", 0, 0.5, 0.5]], "relaxed_in": "r²SCAN", "before_relaxation": {"source": "a calculated one from the Alexandria database", "space_group": "P4/mmm", "cell": {"a": 3.504, "c": 3.694}, "sites": [["V", "1a", 0, 0, 0], ["Fe", "1c", 0.5, 0.5, 0], ["Ni", "2e", 0, 0.5, 0.5]]}}, "values": {"formation_energy_eV_per_atom": -0.149, "energy_above_hull_meV_per_atom": 38, "cohesive_energy_eV_per_atom": 4.81, "band_gap_eV": 0.0, "states_at_fermi_level_per_eV_per_atom": 0.73, "unenhanced_sommerfeld_coefficient_mJ_per_K2_per_mol_of_atoms": 1.72, "density_g_per_cm3": 8.2, "volume_Å3_per_atom": 11.34, "magnetic_order": "ferrimagnetic", "kind_of_order_is_decided_in_this_method": true, "net_moment_μB_per_formula_unit": 0.87, "dimensions_of_bonding": 3, "is_polar": false, "nearest_neighbours_Å": {"Ni–Ni": 2.49, "V–Fe": 2.49}, "neighbours": {"V": "4 Fe at 2.49 Å and 8 Ni at 2.54 Å [cuboctahedron]", "Fe": "4 V at 2.49 Å and 8 Ni at 2.54 Å [cuboctahedron]", "Ni": "4 Ni at 2.49 Å, 4 V at 2.54 Å and 4 Fe at 2.54 Å [cuboctahedron]"}, "shortest_distances_of_other_pairs_Å": {"V–V": 3.52, "Fe–Fe": 3.52}, "lowest_mixture_of_other_formulas": [{"formula": "VNi3", "space_group": "I4/mmm", "share_of_atoms": 0.667, "formation_energy_eV_per_atom": -0.223, "structure_is_from": "the Materials Project"}, {"formula": "VFe3", "space_group": "Immm", "share_of_atoms": 0.333, "formation_energy_eV_per_atom": -0.115, "structure_is_from": "our own calculations"}], "energy_above_that_mixture_meV_per_atom": 38}, "run_times": {"relaxation_and_ground_state": ["The learned potential PET-OMat, first guess at the structure, which DFT may not use (4 atoms): 9 s on 4 vCPUs (AMD EPYC).", "r²SCAN single point (4 atoms, 200 k-points, spin-polarised): 50 s on 4 vCPUs (AMD EPYC).", "r²SCAN relaxation (4 atoms, 810 k-points, spin-polarised, 10 steps): 23 s on 4 vCPUs (AMD EPYC).", "r²SCAN relaxation, 2 runs (spin-polarised): 17 s (8 atoms, 432 k-points, 8 steps) and 23 s (4 atoms, 4,608 k-points, 7 steps) on 16 vCPUs (AMD EPYC).", "r²SCAN single point, 13 runs (light settings): from 5 s (4 atoms, 896 k-points) to 39 s (16 atoms, 256 k-points, spin-polarised) on 4 vCPUs (AMD EPYC), summing to 3.9 min.", "r²SCAN single point, 2 runs (spin-polarised): 14 s (16 atoms, 256 k-points, light settings) and 14 s (8 atoms, 1,008 k-points) on 16 vCPUs (AMD EPYC).", "r²SCAN single point with band energies (4 atoms, 4,608 k-points, bands at 410 k-points, spin-polarised): 12 s on 16 vCPUs (AMD EPYC).", "Together these used 42 vCPU-minutes."]}}